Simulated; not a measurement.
{"formula": "LaFe2SiB", "space_group": "I4mm", "property": "orbital make-up of the electronic states", "method": {"name": "r²SCAN, with Löwdin's projections of the states", "program": "our DFT code", "known_error": "In our tests on 61 crystals, our DFT code and VASP agreed within 0.05 eV on a centre and 1 point on a share nine times in ten, but another choice of orbitals often changes a share by 10 to 60% of itself, and typically moves a centre by 0.1 eV, or by 0.3 for an early metal's d and 0.7 for a metal's p."}, "notes": ["Our DFT code projects the states on free atoms' orbitals, made orthogonal by Löwdin's method, and our own script averages over energy, so counts and shares are approximate.", "A shell's centre is the mean energy of the middle 80% of its filled states, over all its element's atoms, and its marks are the means around their 10% and 90% points. Its count includes its share of the bonds, so a formally empty shell has one too.", "Energies are from the Fermi level, and states are counted down to −12 eV, or −17 for La 5d, Si 3p and B 2p. A shell may have gaps between its marks, so its centre is a mean and needn't be a level. Weight in a distant band can pull a mark far out, and the centre too.", "Densities of states are of both spins, and are converged to about 5%, except beside narrow peaks and in dips. Those at the Fermi level are averaged over about 0.1 eV, so beside a steep edge they take in its tail.", "The rest of the states lies in shells that aren't named, such as most elements' outer s, or in no orbital, as between the atoms. Most metals' empty p shells aren't projected on, so their neighbours' counts and shares take in part of that weight.", "The d shell of La is wide enough to take in part of the neighbours' states, so its weight in the filled states and at the Fermi level can be too high.", "The f shell of La is empty in the free atom, so its count is mixed in from other states, and its weight in the filled states and at the Fermi level depends much on the projection.", "The remaining notes are on the crystal's structure and ground state.", "r²SCAN puts the magnetic metals Cr, Fe and Co too low in energy beside many of their compounds, so one that has been made can seem unstable, most of all where that element is among its competing phases.", "r²SCAN can give a metal moments that are too large, or that the real one lacks, and can choose the wrong order."], "caution": "The crystal's structure or ground state is in some doubt; see the notes after the results.", "structure": {"cell": {"a": 3.664, "c": 11.565}, "sites": [["La", "2a", 0, 0, 0], ["Fe", "4b", 0, 0.5, 0.2277], ["Si", "2a", 0, 0, 0.3513], ["B", "2a", 0, 0, 0.652]], "relaxed_in": "r²SCAN", "starting_structure": "a calculated one from the Open Quantum Materials Database"}, "values": {"filled_shells": {"La 5d": {"electrons_per_atom": 2.2, "centre_eV": -2.66, "lower_mark_eV": -7.5, "upper_mark_eV": -0.3}, "La 4f": {"electrons_per_atom": 0.2, "centre_eV": -1.82, "lower_mark_eV": -5.0, "upper_mark_eV": -0.3}, "Fe 3d": {"electrons_per_atom": 6.8, "centre_eV": -2.59, "lower_mark_eV": -4.6, "upper_mark_eV": -0.8}, "Si 3p": {"electrons_per_atom": 2.9, "centre_eV": -3.02, "lower_mark_eV": -5.5, "upper_mark_eV": -1.0}, "B 2p": {"electrons_per_atom": 2.6, "centre_eV": -3.1, "lower_mark_eV": -5.2, "upper_mark_eV": -1.3}}, "states_at_the_fermi_level_per_eV_per_atom": 0.53, "mean_states_per_eV_per_atom_in_ranges_from_the_fermi_level": {"−1.5 to 0 eV": 0.66, "−0.3 to 0 eV": 0.46, "0 to 0.3 eV": 0.45, "0 to 1.5 eV": 0.8}, "shares_at_the_fermi_level_percent": {"Fe 3d": 47, "La 5d": 33, "Si 3p": 8, "B 2p": 4, "La 4f": 3, "the rest": 6}, "states_at_the_fermi_level_per_eV_per_atom_of_its_element": {"La 5d": 0.88, "La 4f": 0.076, "Fe 3d": 0.62, "Si 3p": 0.2, "B 2p": 0.11}}, "ground_state": {"method": "r²SCAN", "program": "our DFT code", "energy_above_hull_meV_per_atom": 168, "magnetic_order": "antiferromagnetic", "kind_of_order_is_decided_in_this_method": false}, "notes_on_the_results": {"notes": ["Within 1.5 eV of the Fermi level the density of states, per eV and atom and averaged over about 0.1 eV, is highest (1.09) at +0.95 eV. Within 1.5 eV of the Fermi level it is lowest (0.34) at −0.30 eV.", "The remaining notes are on the crystal's structure and ground state.", "The magnetic order is undecided, since the lowest states are too close to rank with confidence."]}, "run_times": {"this_property": ["Our DFT code, r²SCAN single point with density of states (10 atoms, 300 k-points, 1,944-point k-mesh for the density of states, spin-polarised): 67 s on 16 vCPUs (Intel Xeon)."]}}